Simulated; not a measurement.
{"formula": "K2AgRhCl6", "space_group": "P-3m1", "property": "refractive index and optical absorption", "method": {"name": "r²SCAN+rVV10 by independent particles, moved to HSE06's gap, without excitons, local fields, phonons or spin–orbit coupling", "program": "dft", "known_error": "In our tests on 54 crystals with direct gaps over 1.2 eV, it missed the refractive index measured below the gap by 3% on average, while Abbe numbers were about a quarter too high, and absorption near the edge was often only half the measured."}, "notes": ["If this gap lies between the filled and the empty d levels of Rh, excitations within that shell can absorb light far below it.", "The onsets share the error of HSE06's gap. In our tests on 13 compounds of Ru, Rh or Os without moments, to which it gave under 2.3 eV, HSE06's gap was always wider than the measured one, by 0.35 eV on average.", "The remaining notes are on the crystal's structure and ground state.", "r²SCAN+rVV10 puts Cu's and Ag's filled d levels too high, so such a compound's gap is typically 1 to 2 eV too narrow, and can close."], "structure": {"cell": {"a": 6.8, "c": 6.552}, "sites": [["K", "2d", "1/3", "2/3", 0.3185], ["Ag", "1a", 0, 0, 0], ["Rh", "1b", 0, 0, 0.5], ["Cl", "6i", 0.1634, 0.8366, 0.7081]], "relaxed_in": "r²SCAN+rVV10", "starting_structure": "a calculated one, made by putting other elements into a structure from the Materials Project or the Crystallography Open Database and relaxing it with the learned potential PET-OMat"}, "values": {"refractive_index_at_long_wavelengths": 1.84, "electronic_permittivity": 3.39, "refractive_index_at_589_nm": 1.9, "refractive_index_at_589_nm_by_polarisation": {"across c": 1.89, "along c": 1.92}, "birefringence_at_long_wavelengths": 0.03, "birefringence_at_589_nm": 0.032, "abbe_number": 19, "onset_of_direct_absorption_at_1_per_μm_eV": 3.12, "onset_above_band_gap_eV": 0.29, "onset_of_direct_absorption_at_10_per_μm_eV": 4.42, "direct_absorption_at_589_nm_per_μm": 0, "efficiency_of_an_ideal_solar_cell_0.5_μm_thick_by_direct_absorption_percent": 3.3}, "ground_state": {"method": "r²SCAN+rVV10", "program": "dft", "energy_above_hull_meV_per_atom": 29, "magnetic_order": "none"}, "notes_on_the_results": {"notes": ["Every transition is moved up by 1.25 eV, which makes the least direct gap 2.92 eV, as in HSE06. The band gap in HSE06 is 2.83 eV, and without phonons nothing is absorbed between the two.", "The transition across r²SCAN+rVV10's least direct gap, at M, is forbidden or nearly so: its Kane energy 2|p|²/m is under 0.01 eV. No transition at that point up to 3.0 eV higher has a mean Kane energy of 1 eV.", "Some polarisation reaches 1 per μm at 3.10 eV, and at 3.37 eV all of them do, a spread of 0.27 eV. By axis, it is first reached at 3.10 eV across c and 3.37 eV along c.", "Up to 10 eV, the mean ε₂, smoothed by 0.1 eV, has peaks of 0.61 at 3.7 eV, 3.5 at 5.5 eV and 3.7 at 6.9 eV.", "Sunlight (AM1.5G) offers 2.9 mA/cm² above the band gap of 2.83 eV, of which a film 500 nm thick on a mirror, with no reflection at its front, absorbs 1.4 by direct transitions. With only the radiative loss of a perfect absorber with that gap, a film's efficiency would be 3.3%."]}, "run_times": {"this_property": ["HSE06 single point (10 atoms, 48 k-points): 37 s on 16 vCPUs (AMD EPYC).", "r²SCAN+rVV10 single point with independent-particle optics (10 atoms, 80 k-points, 101 bands, k·p interpolation between the k-points): 29 s on 4 vCPUs (AMD EPYC).", "r²SCAN+rVV10 single point with independent-particle optics (10 atoms, 80 k-points, 1 k-point for the optics, 24 empty bands): 18 s on 4 vCPUs (AMD EPYC).", "Together these used 13 vCPU-minutes."]}}